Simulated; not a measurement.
{"formula": "SrLaY2Fe", "space_group": "P4/mmm", "property": "orbital make-up of the electronic states", "method": {"name": "r²SCAN, with Löwdin's projections of the states", "program": "our DFT code", "known_error": "In our tests on 61 crystals, our DFT code and VASP agreed within 0.05 eV on a centre and 1 point on a share nine times in ten, but another choice of orbitals often changes a share by 10 to 60% of itself, and typically moves a centre by 0.1 eV, or by 0.3 for an early metal's d and 0.7 for a metal's p."}, "notes": ["Our DFT code projects the states on free atoms' orbitals, made orthogonal by Löwdin's method, and our own script averages over energy, so counts and shares are approximate.", "A shell's centre is the mean energy of the middle 80% of its filled states, over all its element's atoms, and its marks are the means around their 10% and 90% points. Its count includes its share of the bonds, so a formally empty shell has one too.", "Energies are from the Fermi level, and states are counted down to −12 eV, or −17 for La 5d and Y 4d. A shell may have gaps between its marks, so its centre is a mean and needn't be a level. Weight in a distant band can pull a mark far out, and the centre too.", "Densities of states are of both spins, and are converged to about 5%, except beside narrow peaks and in dips. Those at the Fermi level are averaged over about 0.1 eV, so beside a steep edge they take in its tail.", "The rest of the states lies in shells that aren't named, such as most elements' outer s, or in no orbital, as between the atoms. Most metals' empty p shells aren't projected on, so their neighbours' counts and shares take in part of that weight.", "The empty d shell of Sr is projected on for the shares, and not for the counts.", "The d shells of Sr, La and Y are wide enough to take in part of the neighbours' states, so their weight in the filled states and at the Fermi level can be too high.", "The f shell of La is empty in the free atom, so its count is mixed in from other states, and its weight in the filled states and at the Fermi level depends much on the projection.", "The remaining notes are on the crystal's structure and ground state.", "r²SCAN puts the magnetic metals Cr, Fe and Co too low in energy beside many of their compounds, so one that has been made can seem unstable, most of all where that element is among its competing phases.", "r²SCAN can give a metal moments that are too large, or that the real one lacks, and can choose the wrong order."], "structure": {"cell": {"a": 5.577, "c": 5.488}, "sites": [["Sr", "1a", 0, 0, 0], ["La", "1c", 0.5, 0.5, 0], ["Y", "2e", 0, 0.5, 0.5], ["Fe", "1d", 0.5, 0.5, 0.5]], "relaxed_in": "r²SCAN", "starting_structure": "a calculated one from the Alexandria database"}, "values": {"filled_shells": {"La 5d": {"electrons_per_atom": 2.7, "centre_eV": -1.18, "lower_mark_eV": -2.4, "upper_mark_eV": -0.2}, "La 4f": {"electrons_per_atom": 0.1, "centre_eV": -0.81, "lower_mark_eV": -2.1, "upper_mark_eV": -0.1}, "Y 4d": {"electrons_per_atom": 2.0, "centre_eV": -1.15, "lower_mark_eV": -2.4, "upper_mark_eV": -0.3}, "Fe 3d": {"electrons_per_atom": 6.9, "centre_eV": -1.6, "lower_mark_eV": -2.4, "upper_mark_eV": -0.5}}, "states_at_the_fermi_level_per_eV_per_atom": 0.81, "mean_states_per_eV_per_atom_in_ranges_from_the_fermi_level": {"−1.5 to 0 eV": 1.36, "−0.3 to 0 eV": 1.03, "0 to 0.3 eV": 0.75, "0 to 1.5 eV": 1.26}, "shares_at_the_fermi_level_percent": {"Y 4d": 30, "La 5d": 23, "Sr 4d": 16, "Fe 3d": 12, "La 4f": 3, "the rest": 17}, "states_at_the_fermi_level_per_eV_per_atom_of_its_element": {"Sr 4d": 0.65, "La 5d": 0.92, "La 4f": 0.1, "Y 4d": 0.61, "Fe 3d": 0.48}}, "ground_state": {"method": "r²SCAN", "program": "our DFT code", "energy_above_hull_meV_per_atom": 193, "magnetic_order": "antiferromagnetic"}, "notes_on_the_results": {"notes": ["Within 1.5 eV of the Fermi level the density of states, per eV and atom and averaged over about 0.1 eV, is highest (1.82) at −1.20 eV. It stays above half of that from −1.53 to −0.03 eV, which reaches beyond those 1.5 eV. Within 1.5 eV of the Fermi level it is lowest (0.76) at +0.05 eV."]}, "run_times": {"this_property": ["Our DFT code, r²SCAN single point with density of states, 2 runs (10 atoms, 196 k-points, 864-point k-mesh for the density of states, spin-polarised): 49 s to 1.7 min each on 16 vCPUs.", "Of these, the runs added for the analysis of the shells (methods run: r²SCAN) used 13 vCPU-minutes.", "Of these, the runs added for the analysis of the Fermi level (methods run: r²SCAN) used 27 vCPU-minutes.", "A calculation may also rest on runs that weren't added for it."]}}